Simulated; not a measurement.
{"formula": "Er5NiPb3", "space_group": "P6_3/mcm", "property": "surface energy and work function", "of": {"face": "(1 0 -1 1)", "termination": "half a plane of Er2Ni, with Pb at 0.76 Å beneath it as cut"}, "method": {"name": "r²SCAN on a slab", "program": "our DFT code", "known_error": "In our r²SCAN tests, work functions were 0.2 eV too low on average and up to 0.7 (37 faces of 16 crystals), and five elements' mean surface energies within 21% of measurement; compounds' are untested."}, "notes": ["The slab has no spin, so any moment that Ni would take up at the face is left out.", "The surface stress is rough: in our test on one face of a metal, it went from 0.8 to 1.9 N/m with the mesh and the thickness.", "The cut leaves half of one plane on each side, and a face that ends in a whole plane can have very different values.", "The cut breaks 18.4 Er–Pb (3.14 to 3.63 Å), 13.0 Er–Er (3.32 to 3.89 Å), 3.3 Er–Ni (2.70 Å) and 3.3 Pb–Pb (3.77 Å) bonds per nm², for the two new faces together.", "The slab is bare and stoichiometric. A learned potential (PET-OMat) chose its cut and starting positions, from which r²SCAN relaxed it, with its middle held. A reconstruction may have been missed, and no other thickness was tried.", "The values leave out spin–orbit coupling.", "The remaining notes are on the crystal's structure and ground state.", "Er is calculated as trivalent, with its 4f electrons held in the core, so their moment and levels are left out. Its PAW file is pslibrary's, regenerated with an added f projector that was set by agreement with VASP.", "The ground state's values with spin–orbit coupling are our DFT code's without it, plus the changes that VASP finds in r²SCAN, since our DFT code can't add it with our PAW files that hold 4f electrons in the core."], "structure": {"cell": {"a": 9.007, "c": 6.637}, "sites": [["Er", "4d", "1/3", "2/3", 0], ["Er", "6g", 0.236, 0, 0.25], ["Ni", "2b", 0, 0, 0], ["Pb", "6g", 0.5997, 0, 0.25]], "relaxed_in": "r²SCAN", "starting_structure": "a calculated one from the Materials Project", "slab": {"atoms": 108, "thickness_A": 15.2, "surface_cell": {"a": 11.19, "b": 16.95, "gamma": 76.6}}}, "values": {"surface_energy_J_per_m2": 1.16, "work_function_eV": 3.38, "tensile_surface_stress_averaged_over_directions_N_per_m": 1.0, "outer_atoms_move_out_from_slab_middle_A": {"Er": -0.38, "Ni": -0.1}}, "ground_state": {"method": "r²SCAN", "program": "our DFT code", "energy_above_hull_meV_per_atom": 11, "magnetic_order_without_4f_moments": "none"}, "run_times": {"this_property": ["The learned potential PET-OMat, first guess at the structure, which DFT may not use (18 atoms): 9 s on 4 vCPUs (AMD EPYC).", "The learned potential PET-OMat, screening and relaxations of candidate slabs, 3 runs (at most 112 atoms): from 72 s (1 face) to 5.3 min (12 faces) on 16 vCPUs (AMD EPYC), summing to 9.6 min.", "Our DFT code, r²SCAN relaxation in a fixed cell, 4 runs (cell with vacuum): from 62 s (36 atoms, 16 k-points, 6 steps) to 18 min (108 atoms, 12 k-points, 7 steps) on 16 vCPUs (Intel Xeon), summing to 29 min.", "Our DFT code, r²SCAN single point, 8 runs: from 20 s (18 atoms, 360 k-points) to 16 min (108 atoms, 20 k-points, cell with vacuum) on 16 vCPUs (Intel Xeon), summing to 34 min.", "Together these used 19 vCPU-hours.", "These runs were for 4 cuts of its faces together."]}}